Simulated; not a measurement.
{"formula": "TiNb3Fe8", "space_group": "R3m", "property": "plasma frequency and Fermi velocity", "method": {"name": "r²SCAN", "program": "The DFT code and BoltzTraP2 26.3.1", "known_error": "In our tests on 28 metals, its plasma frequencies missed the measured ones by 13% in the median and were mostly too high, most of all in the magnets Fe and FeSn, at 1.7 and 2.6 times the measured."}, "notes": ["BoltzTraP2 interpolated the bands from 1030 irreducible k-points. The sums over the Fermi surface are at 300 K, without spin–orbit coupling. The plasma frequency is Drude's, unscreened. All electrons are taken to have one mean free path λ, which isn't calculated. Correlations that make electrons heavier are left out.", "These are the figures of the magnetic order that is given, and can change much with that order.", "The remaining notes are on the crystal's structure and ground state.", "r²SCAN puts the magnetic metals Cr, Fe and Co too low in energy beside many of their compounds, so one that has been made can seem unstable, most of all where that element is among its competing phases.", "A non-collinear magnetic order, of which none was calculated, may be lower.", "r²SCAN can give a metal moments that are too large, or that the real one lacks, and can choose the wrong order."], "values": {"plasma_frequency_eV": 3.14, "rms_fermi_velocity_1e5_m_per_s": 2.4, "resistivity_times_mean_free_path_1e-16_ohm_m2": 14.0, "lowest_plasma_frequency_eV": 2.87, "highest_plasma_frequency_eV": 3.27, "resistivity_times_mean_free_path_along_best_axis_1e-16_ohm_m2": 12.9, "resistivity_times_mean_free_path_along_worst_axis_1e-16_ohm_m2": 17.0, "spin_polarisation_of_current_percent": -20}, "structure": {"cell": {"a": 4.86, "c": 23.848}, "sites": [["Ti", "3a", 0, 0, 0], ["Nb", "3a", 0, 0, 0.1254], ["Nb", "3a", 0, 0, 0.4997], ["Nb", "3a", 0, 0, 0.6245], ["Fe", "3a", 0, 0, 0.3124], ["Fe", "3a", 0, 0, 0.8125], ["Fe", "9b", 0.1663, 0.8337, 0.8964], ["Fe", "9b", 0.1667, 0.8333, 0.3951]], "relaxed_in": "r²SCAN", "starting_structure": "a guess, made by putting other elements into another crystal's structure, and relaxing or resizing it with learned potentials"}, "ground_state": {"method": "r²SCAN", "program": "dft", "energy_above_hull_meV_per_atom": 10, "magnetic_order": "ferrimagnetic"}, "notes_on_the_results": {"notes": ["The plasma frequency is 3.27 eV in the ab plane and 2.87 along c, with a root mean square of 3.14.", "The resistivity times λ is 12.9 × 10⁻¹⁶ Ω m² in the ab plane and 17.0 along c, with a harmonic mean of 14.0.", "The mean plasma frequency is 1.99 eV for the majority spin and 2.43 eV for the minority spin, which add in squares. In these sums the two spins have 0.57 and 0.32 states per eV and atom, with root-mean-square velocities of 1.89 and 3.11 × 10⁵ m/s. With one relaxation time, the current's spin polarisation is 20%, in favour of the minority spin."]}, "run_times": {"this_property": ["r²SCAN single point with band energies, 10 runs (12 atoms, 784 k-points, spin-polarised): from 35 s (bands at 58 k-points) to 83 s (bands at 320 k-points) on 16 vCPUs (AMD EPYC), summing to 11 min.", "BoltzTraP2, band interpolation and Boltzmann transport, 4 runs (12 atoms, 18 bands): from 7 s (58 irreducible k-points) to 11 s (1,030 irreducible k-points) on 4 vCPUs (AMD EPYC), summing to 33 s.", "Together these used 2.9 vCPU-hours."]}}